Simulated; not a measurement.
{"formula": "SiC", "space_group": "F-43m", "property": "point defect", "of": {"defect": "Mg on Si's site"}, "method": {"name": "r²SCAN supercell at one k-point, searched from several starting structures in PBEsol, corrected for its size, and set against HSE06's band edges, with the energies of the states that are stable or nearly so from a larger supercell of 144 atoms", "program": "VASP 6.6.1, with our DFT code for the band edges and the permittivity, and pydefect 0.10.1 for the correction", "known_error": "This sort of defect wasn't checked systematically, but donors' levels deeper than 0.1 eV were 0.4 eV from measured ones on average, and anion vacancies' 0.6 eV, and localised holes were up to 0.8 eV too deep; formation energies were 0.5 eV off for Schottky and Frenkel pairs, nearly all in halides, and a like calculation of neutral oxygen vacancies was 0.8 eV off; those tests had no larger supercell."}, "notes": ["The remaining notes are on the crystal's structure and ground state.", "The gap in r²SCAN is typically 20 to 30% too narrow, by our tests."], "caution": "Some of these results are doubtful; see the notes after them.", "structure": {"cell": {"a": 4.356}, "sites": [["Si", "4a", 0, 0, 0], ["C", "4c", 0.25, 0.25, 0.25]], "relaxed_in": "r²SCAN", "starting_structure": "a measured one from the Crystallography Open Database"}, "values": {"host_band_gap_eV": 2.23, "stable_charges": [0, -1, -2], "further_charges_may_be_stable": true, "transition_levels": [{"charges": "0/-1", "above_valence_band_eV": null, "below_conduction_band_eV": null}, {"charges": "-1/-2", "above_valence_band_eV": 1.39, "below_conduction_band_eV": 0.84, "kind": "hole localised at the defect"}], "formation_energy_with_fermi_level_at_valence_band_top_eV": {"0": null, "-1": 5.12, "-2": 6.51}, "formation_energy_with_fermi_level_in_mid_gap_eV": 4.01, "growth_for_these_energies": {"favours_the_defect": "most", "chemical_potentials_from_elements_at_0_K_eV": {"Mg": -0.01, "Si": -0.6}, "in_equilibrium_with": ["elemental C", "solid Mg₂Si from the Materials Project"]}, "unpaired_electrons": {"-1": 1, "-2": 0}}, "ground_state": {"method": "r²SCAN", "program": "our DFT code", "energy_above_hull_meV_per_atom": 0, "magnetic_order": "none"}, "notes_on_the_results": {"notes": ["Charges from +2 to −2 were calculated, in a supercell of 72 atoms whose images lie 9.7 Å apart. There, at one mean-value k-point, away from Γ, VASP relaxed 16 defect structures with PBEsol, and then, with r²SCAN, the best at each charge that the defect held. A relaxation stops, often at its first step in the second functional, once it is predicted to gain under 4 meV more in the first or 8 meV in the second, and that gain is counted. One that runs out of steps may have up to 50 meV left. The size correction (after Kumagai and Oba) uses a static permittivity of 9.8.", "Aligned by the mean electrostatic potential, HSE06's valence-band top lies 0.50 eV below r²SCAN's, and its conduction-band bottom 0.01 eV above r²SCAN's, whose gap is 1.72 eV with the supercell's settings. Unless it is said below, a deep level stays put while those edges move, so its depth changes by that edge's shift.", "With r²SCAN, VASP also relaxed the states that are stable or nearly so in a larger supercell, of 144 atoms whose images lie 12.7 Å apart, and corrected them likewise. That changed their energies by +0.03 eV at −1 with the hole trapped and −0.06 eV at −2. The results include those changes, while the structures, the relaxation that follows a capture and any other state's energy are the first cell's. Counting from the valence-band top, the first cell alone gave (0/−1) not settled; (−1/−2) at 1.47 eV.", "The level (0/−1) isn't given: a further hole may well be held like the one before it, but this method can't show how deeply. At the level (−1/−2) the hole is localised on a single C (one with 1 Mg and 3 Si neighbours). Its energy is taken from the orbital that it empties, in the distorted cell with that orbital filled, since r²SCAN would spread it out, and moves with the valence-band top from r²SCAN to HSE06. It isn't known whether the defect can turn positive.", "At a charge of −2, it has 4 C at 2.08 Å, where Si had 4 C at 1.89 Å. At a charge of −1 the defect has the localised hole. 43% of its orbital is on one C. The C's 3 bonds to Si, of 1.82 Å, lengthen by 0.03 Å, and its bond to Mg, of 2.08 Å, lengthens by 0.08 Å.", "The following capture's numbers are only for information, and aren't settled, since the carrier is loosely trapped, and in GaN such a one's emission came out 0.8 eV too low. At a charge of −1 the defect can capture an electron from the conduction-band bottom, which frees 0.84 eV. The atoms then move, by 0.6 amu^½ Å in mass-weighted distance, and give 0.30 eV to phonons, so the emission peaks at 0.54 eV. Of that relaxation, 0.09 eV is the correction for the cell's size, mostly for the ions' polarisation beyond it. The motion and its forces are only those within the cell. By the forces that set off that motion, the phonons' mean energy is 81 meV, and so the Huang–Rhys factor is 3.7. That makes the band 0.37 eV wide at half its height in the cold, and 0.38 eV at 300 K. The two states' parabolas cross 0.25 eV up, which is the classical barrier to capture without light. Any error in HSE06's gap passes into these energies.", "These further numbers aren't settled. A state at a charge of 0 isn't counted, since this method can't put a further, loosely held hole on the same footing as the trapped first one. If it is counted, then by r²SCAN's own states, at +2, +1, 0, −1 and −2, without the trapped one, (0/−2) lies 1.02 eV above the valence-band top, and the metastable (0/−1) lies 1.07 eV above the valence-band top. A carrier in a wide orbital is counted from its band edge there, and moves with it from r²SCAN to HSE06. The energy of so spread a hole depends on the cell. At its one k-point, the perfect crystal's highest filled level lies 0.10 eV below the valence-band top.", "These numbers aren't settled, and are only for information. With the Fermi level at the valence-band top, the formation energy came out at 4.94 eV or less at a charge of 0. A bound isn't a run's energy, but that of the next charge with a weakly bound carrier added.", "In GaN, two holes that spread as far over their neighbours as this one still came out about 0.2 eV too deep in the larger supercell. Only the nearest neighbours are listed, so longer bonds may be left out.", "The functionals r²SCAN, HSE06 and DD-RSH-CAM agree that this defect can turn negative (an acceptor level), but not on whether it can also turn positive (a donor level): in r²SCAN it is stable at a charge of 0, −1 and −2; in HSE06 and DD-RSH-CAM at +1, 0, −1 and −2. A level counts here however deep it is, and needn't dope the crystal. Further charges may be stable in r²SCAN and DD-RSH-CAM. Of the levels that can be compared, (+1/0) differs most: HSE06 and DD-RSH-CAM put it 20% and 26% of the way up their gaps, and differ by 6% of the gap. Levels that aren't settled in r²SCAN are left out of this comparison, and the functionals may differ more on those. These results aren't independent: each hybrid starts from r²SCAN's structures and spins and tries no other charge, and r²SCAN takes HSE06's band edges.", "Across a series of dopants on Si's site in this crystal, r²SCAN, HSE06 and DD-RSH-CAM mostly agree on the trend of the levels that all three give as values. Among 16 dopants, 63 pairs of those levels have the same charges and lie at least 5% of the gap apart in some functional, and all three put 58 of these pairs in the same order. That leaves out any level that one of them doesn't settle, on which they may agree less. On whether a dopant can turn positive, negative, both or neither anywhere in the gap, they agree for 14 of the 20 whose stable charges all three give."]}, "run_times": {"this_property": ["Our DFT code, r²SCAN single point (2 atoms, 432 k-points): 3 s on 4 vCPUs (AMD EPYC).", "Our DFT code, HSE06 single point with band energies (2 atoms, 432 k-points, bands at 1 k-point): 4 s on 16 vCPUs (AMD EPYC).", "Our DFT code, r²SCAN single point with band energies (2 atoms, 10×10×10 k-mesh, bands at 4 k-points): 3 s on 4 vCPUs (AMD EPYC).", "Our DFT code, r²SCAN DFPT Γ-point phonons, permittivity and Born charges with their ground state (2 atoms, 432 k-points, further k-points of its own for the field's response): 5 s on 4 vCPUs (AMD EPYC).", "pydefect, finite-size charge corrections, 21 runs: 2 to 3 s each on 4 vCPUs, summing to 47 s.", "Its runs, timed or not, include those on the perfect crystal, and any on an element, but not those behind its hull of competing phases."]}}